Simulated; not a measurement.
{"formula": "Al4C2SeS", "space_group": "I-4", "property": "point defect", "of": {"defect": "Mg on Al's site"}, "method": {"name": "DD-RSH-CAM supercell at one k-point, with the atoms held where r²SCAN left them after a search in PBEsol, and corrected for its size", "program": "VASP 6.6.1, with our DFT code for the band gap and the permittivities, and pydefect 0.10.1 for the correction", "known_error": "Four deep acceptors' levels were 0.4 to 1.2 eV deeper than measured."}, "notes": ["Charges from +1 to −1 were calculated, in a supercell of 64 atoms whose images lie 10.2 Å apart. There, at one mean-value k-point, away from Γ, VASP relaxed eight defect structures with PBEsol, and then, with r²SCAN, the best at each charge that the defect held. A relaxation stops, often at its first step in the second functional, once it is predicted to gain under 4 meV more in the first or 8 meV in the second, and that gain is counted. One that runs out of steps may have up to 50 meV left. The size correction (after Kumagai and Oba) uses a static permittivity of 9.1 to 10.9 by axis.", "Only the nearest neighbours are listed, so longer bonds may be left out.", "The remaining notes are on the crystal's structure and ground state.", "The gap in r²SCAN is typically 20 to 30% too narrow, by our tests."], "structure": {"cell": {"a": 5.099, "c": 9.741}, "sites": [["Al", "8g", 0.1685, 0.2448, 0.1273], ["C", "2a", 0, 0, 0], ["C", "2c", 0, 0.5, 0.25], ["Se", "2b", 0, 0, 0.5], ["S", "2d", 0, 0.5, 0.75]], "relaxed_in": "r²SCAN", "starting_structure": "a calculated one from the Open Quantum Materials Database"}, "values": {"host_band_gap_eV": 2.62, "stable_charges": [0, -1], "transition_levels": [{"charges": "0/-1", "above_valence_band_eV": 1.09, "below_conduction_band_eV": 1.52}]}, "ground_state": {"method": "r²SCAN", "program": "our DFT code", "energy_above_hull_meV_per_atom": 8, "magnetic_order": "none"}, "notes_on_the_results": {"notes": ["VASP then ran DD-RSH-CAM on three of the defect's structures and on the perfect cell, with the atoms held. Those are the states that were stable in r²SCAN or might become so, and the hybrid hasn't tested any other charge. The valence-band top is the perfect cell's highest level, moved by r²SCAN's step from its k-point to the true top, and the gap of 2.6 eV is DD-RSH-CAM's by our DFT code. DD-RSH-CAM's share of exact exchange falls from 100% at short range to 16% at long range, which is the inverse of the crystal's electronic permittivity, and is half way between at 0.4 Å.", "As the Fermi level rises through the gap, the defect's charge goes from 0 to −1. (0/−1) lies 1.09 eV above the valence-band top and 1.52 eV below the conduction-band bottom. No positive state was found to be stable in the gap.", "Counting from the valence-band top, the study from r²SCAN's energies, in HSE06's gap of 2.3 eV, has (0/−1) at 0.98 eV. That puts (0/−1) 1.31 eV below HSE06's conduction-band bottom.", "At a charge of −1, it has 2 C at 2.11 Å, 1 S at 2.52 Å and 1 Se at 2.55 Å, where Al had 2 C at 1.96 Å, 1 S at 2.42 Å and 1 Se at 2.47 Å. At a charge of 0, with one unpaired electron and 57% of the atoms' spin on one C, it has 2 C at 2.10 to 2.22 Å, 1 S at 2.47 Å and 1 Se at 2.54 Å, where Al had 2 C at 1.96 Å, 1 S at 2.42 Å and 1 Se at 2.47 Å."]}, "run_times": {"this_property": ["Our DFT code, r²SCAN DFPT permittivity and Born charges with their ground state (8 atoms, 128 k-points, further k-points of its own for the field's response): 11 s on 16 vCPUs (AMD EPYC).", "Our DFT code, RPA@r²SCAN dielectric matrix at one q-point with its ground state (8 atoms, 9 k-points, 1,137 empty bands, 150 eV screening cutoff): 17 s on 16 vCPUs (AMD EPYC).", "Our DFT code, DD-RSH-CAM single point (8 atoms, 75 k-points): 24 s on 16 vCPUs (AMD EPYC).", "Our DFT code, DD-RSH-CAM's screened stand-in single point with band energies (8 atoms, 75 k-points, bands at 2 k-points): 33 s on 16 vCPUs (AMD EPYC).", "Our DFT code, r²SCAN single point (8 atoms, 75 k-points): 5 s on 4 vCPUs (AMD EPYC).", "Our DFT code, HSE06 single point with band energies (8 atoms, 75 k-points, bands at 2 k-points): 40 s on 16 vCPUs (AMD EPYC).", "Our DFT code, r²SCAN single point with band energies (8 atoms, 128 k-points, bands at 4 k-points): 7 s on 4 vCPUs (AMD EPYC).", "Our DFT code, r²SCAN DFPT Γ-point phonons, permittivity and Born charges with their ground state (8 atoms, 128 k-points, further k-points of its own for the field's response): 23 s on 16 vCPUs (AMD EPYC).", "pydefect, finite-size charge corrections, 14 runs: 2 to 3 s each on 4 vCPUs, summing to 32 s.", "Its runs, timed or not, include those on the perfect crystal, and the semilocal search for the defect's structures."]}}